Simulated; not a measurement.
{"formula": "SrLa2YRu", "space_group": "P4/mmm", "property": "electric field gradients and quadrupole couplings", "method": {"name": "r²SCAN", "program": "dft", "known_error": "In our tests on 74 crystals, 83 quadrupole couplings of various elements lay typically 10% from the measured ones, and within 25% four times in five, though small ones can be far off."}, "notes": ["The gradients are for atoms at rest. Vzz is the tensor's principal value of largest size. A coupling is the size of eQVzz/h, for the isotope's tabulated quadrupole moment Q (Stone, IAEA, INDC(NDS)-0833, 2021)."], "caution": "Some of these results are doubtful; see the notes after them.", "values": {"sites": {"Sr": {"Vzz_1e21_V_per_m2": 0.87, "asymmetry": 0.0, "isotope": "87Sr", "quadrupole_coupling_size_MHz": 6.38, "highest_NQR_line_MHz": 1.06}, "La": {"Vzz_1e21_V_per_m2": -2.45, "asymmetry": 0.43, "Vzz_axis": "along c", "isotope": "139La", "quadrupole_coupling_size_MHz": 12.2, "highest_NQR_line_MHz": 2.57}, "Y": {"Vzz_1e21_V_per_m2": -12.0, "asymmetry": 0.0}, "Ru": {"Vzz_1e21_V_per_m2": -3.97, "asymmetry": 0.0, "isotope": "101Ru", "quadrupole_coupling_size_MHz": 44.1, "highest_NQR_line_MHz": 13.2}}}, "structure": {"cell": {"a": 5.62, "c": 5.69}, "sites": [["Sr", "1a", 0, 0, 0], ["La", "2e", 0, 0.5, 0.5], ["Y", "1c", 0.5, 0.5, 0], ["Ru", "1d", 0.5, 0.5, 0.5]], "relaxed_in": "r²SCAN", "starting_structure": "a calculated one from the Alexandria database"}, "ground_state": {"method": "r²SCAN", "program": "dft", "energy_above_hull_meV_per_atom": 79, "magnetic_order": "none"}, "notes_on_the_results": {"notes": ["At Sr, Y and Ru, a coarser mesh of k-points may change the gradient by up to a quarter, or by 0.04 × 10²¹ V/m² where it is small."]}, "run_times": {"this_property": ["r²SCAN single point with electric field gradients, 2 runs (5 atoms): 20 s (1,008 k-points) and 30 s (2,178 k-points) on 4 vCPUs (AMD EPYC)."]}}